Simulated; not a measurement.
{"formula": "Fe(BF4)2", "space_group": "C2/m", "property": "effective masses", "method": {"name": "r²SCAN+U+rVV10 without spin–orbit coupling or phonons, as the bare bands' conductivity masses, averaged over each edge's carriers at 300 K", "program": "The DFT code and BoltzTraP2 26.3.1"}, "notes": ["A carrier's mass is the harmonic mean over directions.", "The distance to the next band is the least at one k-point, among the states within 0.1 eV of the edge.", "The moments are held in their order, which a real crystal may have lost at 300 K. Another order, even of nearly the same energy, can halve or double a heavy mass.", "Values are capped at 50 mₑ. A heavier mass is only rough, and the interpolation's noise can make it far too light.", "These masses can depend strongly on the U, and with the same U two codes differed by a quarter in one of our tests. Real carriers in such a crystal may hop as small polarons, which are left out.", "The remaining notes are on the crystal's structure and ground state.", "In our tests on five chlorides and bromides, the gap in r²SCAN with a U was up to 1.5 eV too narrow. We have tested no fluoride, whose gap may be several eV too narrow.", "r²SCAN+U+rVV10 can choose the wrong magnetic order, or give one to a crystal that really has none."], "caution": "Some of these results are doubtful; see the notes after them.", "structure": {"cell": {"a": 9.379, "b": 5.655, "c": 4.838, "beta": 103.61}, "sites": [["Fe", "2a", 0, 0, 0], ["B", "4i", 0.1982, 0, 0.6709], ["F", "4i", 0.1578, 0, 0.3658], ["F", "4i", 0.3454, 0, 0.7611], ["F", "8j", 0.1295, 0.1966, 0.7686]], "relaxed_in": "r²SCAN+U+rVV10 (U = 2.5 eV on Fe)", "starting_structure": "a calculated one from the Alexandria database"}, "values": {"electron_mass_mₑ": "over 50", "electron_masses_by_direction_mₑ": {"along b": "over 50", "at 24° from the normal to the ab plane": "over 50", "along [10−1]": "over 50"}, "electron_density_of_states_mass_mₑ": 37, "effective_density_of_conduction_states_at_300_K_per_cm3": 5.6e+21, "distance_to_the_next_conduction_band_of_its_spin_eV": 0.5, "hole_mass_mₑ": "over 50", "hole_masses_by_direction_mₑ": {"along b": "over 50", "at 29° from [101]": "over 50", "at 8° from [10−1]": "over 50"}, "hole_density_of_states_mass_mₑ": 36, "effective_density_of_valence_states_at_300_K_per_cm3": 5.5e+21, "distance_to_the_next_valence_band_of_its_spin_eV": 1.93}, "ground_state": {"method": "r²SCAN+U+rVV10", "program": "dft", "energy_above_hull_meV_per_atom": 27, "magnetic_order": "antiferromagnetic", "kind_of_order_is_decided_in_this_method": false}, "notes_on_the_results": {"notes": ["Electrons: 630 mₑ along b, 1400 at 24° from the normal to the ab plane and 5800 along [10−1], with a harmonic mean of 1200. Their density-of-states mass, with all bands and valleys, is 36.6 mₑ. At the edge's own wavevector, the next band of its spin lies 0.55 eV higher. Among the states within 0.1 eV of the edge, that vertical distance falls to about 0.50 eV.", "Holes: 130 mₑ along b, 2800 at 29° from [101] and 3900 at 8° from [10−1], with a harmonic mean of 350. Their density-of-states mass, with all bands and valleys, is 36.4 mₑ. At the edge's own wavevector, the next band of its spin lies 2.00 eV lower. Among the states within 0.1 eV of the edge, that vertical distance falls to about 1.93 eV.", "The magnetic cell is twice as large as the crystal's primitive cell. That folds the bands, so the next band can be the same one, brought from another wavevector.", "The remaining notes are on the crystal's structure and ground state.", "The magnetic order is undecided, since the lowest states are too close to rank with confidence.", "The gap depends on the order: in r²SCAN+U+rVV10 and on the same k-points, another state, with a net moment of 4.0 μB per formula unit, has a gap that is 0.06 eV narrower."], "on_the_method": {"known_error": "We have no test on magnets or on bands as narrow as its electrons' and holes', whose masses depend strongly on the functional and the U, and whose real carriers often hop as small polarons."}}, "run_times": {"this_property": ["r²SCAN+U+rVV10 single point with band energies, 5 runs (22 atoms, 192 k-points, spin-polarised): from 15 s (bands at 1 k-point) to 47 s (bands at 320 k-points) on 16 vCPUs (AMD EPYC), summing to 2.5 min.", "BoltzTraP2, band interpolation and Boltzmann transport (22 atoms, 4 bands, 69 irreducible k-points): 3 s on 4 vCPUs (AMD EPYC).", "Together these used 40 vCPU-minutes."]}}